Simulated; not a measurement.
{"formula": "LiAgPuBr6", "space_group": "P-31c", "property": "relaxed structure and formation energy", "method": {"name": "r²SCAN+rVV10", "program": "dft", "known_error": "On compounds of Pa to Cm in our tests, with or without rVV10, it missed over 50 measured formation enthalpies by 0.07 to 0.08 eV per atom and 147 volumes by 2.2% on average."}, "notes": ["A learned potential took the relaxation's first steps, and DFT finished it. No distortion of lower symmetry was looked for, except any that an order of spins or orbitals brings, so the crystal may be unstable against one.", "The values with spin–orbit coupling rest on a further run, with no atom moved and the spins started along c. All the others leave it out. With Pa to Cm we haven't tested the coupling's effect on the formation energy against measurement, and it can differ much between functionals and between programs.", "The hull is built from a list of measured and predicted phases of these elements, in the same method. Most of those were relaxed by a learned potential and then loosely by DFT, which in a few left the potential's cell as it was.", "In our tests the cohesive energies of 22 transition metals missed by 0.4 eV per atom on average, and a compound carries its elements' errors in proportion.", "In our tests the cohesive energies of Th to Cm missed by up to 1 eV per atom.", "The density takes Pu's mass number as 244.", "The formation energy is relative to bcc Li, fcc Ag, distorted δ-Pu (not its usual form, antiferromagnetic in r²SCAN+rVV10, unlike the real metal) and solid Br₂.", "Our list of phases has no other structure of this formula, so none was compared.", "A partly filled 5f shell has several states in r²SCAN, and a calculation can end in one that is up to 0.1 eV per atom above the lowest, with another gap and another ranking of the magnetic orders.", "The moments on plutonium are the spins alone, without the orbital moment, which opposes the spin and is usually as large or larger. The real moments on plutonium, and their order, may be quite different, or they may vanish. With five 5f electrons plutonium's real moment is about 1 μB at most, and with six it is zero, so a larger spin here doesn't mean a larger real moment.", "Plutonium has no stable isotope, so this crystal is radioactive.", "r²SCAN+rVV10 can choose the wrong magnetic order, or give one to a crystal that really has none."], "values": {"formation_energy_eV_per_atom": -1.359, "energy_above_hull_meV_per_atom": 10, "cohesive_energy_eV_per_atom": 3.29, "band_gap_eV": 0.54, "gap_is_direct": false, "least_direct_gap_eV": 0.59, "density_g_per_cm3": 5.43, "volume_Å3_per_atom": 28.49, "magnetic_order": "ferromagnetic", "kind_of_order_is_decided_in_this_method": true, "net_moment_μB_per_formula_unit": 4.0, "formation_energy_with_spin_orbit_eV_per_atom": -1.37, "band_gap_with_spin_orbit_eV": 0.68, "dimensions_of_bonding": 3, "is_polar": false, "nearest_neighbours_Å": {"Li–Br": 2.73, "Pu–Br": 2.76, "Ag–Br": 2.84}, "neighbours": {"Li": "6 Br at 2.73 Å [LiBr₆ octahedron]", "Ag": "6 Br at 2.84 Å [AgBr₆ octahedron]", "Pu": "6 Br at 2.76 Å [PuBr₆ octahedron]", "Br": "1 Li at 2.73 Å, 1 Pu at 2.76 Å and 1 Ag at 2.84 Å"}, "shortest_distances_of_other_pairs_Å": {"Li–Pu": 3.93}, "lowest_mixture_of_other_formulas": [{"formula": "Li2PuBr6", "space_group": "C2/m", "share_of_atoms": 0.5, "formation_energy_eV_per_atom": -1.662, "structure_is_by_analogy": true}, {"formula": "Ag5Br6", "space_group": "C2/m", "share_of_atoms": 0.244, "formation_energy_eV_per_atom": -0.418, "structure_is_from": "Alexandria"}, {"formula": "PuBr4", "space_group": "C2/c", "share_of_atoms": 0.167, "formation_energy_eV_per_atom": -1.583, "structure_is_by_analogy": true}, {"formula": "PuBr3", "space_group": "C2/m", "share_of_atoms": 0.089, "formation_energy_eV_per_atom": -1.936, "structure_is_from": "the Materials Project"}], "energy_above_that_mixture_meV_per_atom": 10}, "structure": {"cell": {"a": 6.81, "c": 12.769}, "sites": [["Li", "2c", "1/3", "2/3", 0.25], ["Ag", "2b", 0, 0, 0], ["Pu", "2d", "2/3", "1/3", 0.25], ["Br", "12i", 0.0035, 0.3472, 0.1246]], "relaxed_in": "r²SCAN+rVV10", "before_relaxation": {"source": "a calculated one from the Alexandria database", "space_group": "P-31c", "cell": {"a": 6.957, "c": 12.905}, "sites": [["Li", "2c", "1/3", "2/3", 0.25], ["Ag", "2b", 0, 0, 0], ["Pu", "2d", "2/3", "1/3", 0.25], ["Br", "12i", 0, 0.344, 0.1277]]}}, "notes_on_the_results": {"notes": ["Through its 6 Br, Li shares edges with 3 Pu, and corners with 6 Ag. Through its 6 Br, Ag shares corners with 6 Li and 6 Pu. Through its 6 Br, Pu shares edges with 3 Li, and corners with 6 Ag.", "The band gap is indirect, from M to Γ. Both edges of the gap belong to the majority spin. The least direct gap within one spin lies at M. r²SCAN puts the filled 5f levels of plutonium too high and the empty ones too low, so the real gap may be much wider than r²SCAN's, as it was by 1.5 to 2 eV in our tests of three dioxides.", "Spin–orbit coupling changes the gap by at most a third, and on average narrows the direct gaps by under a third of the least one, so the bands are taken not to be inverted by it."]}, "run_times": {"relaxation_and_ground_state": ["The learned potential PET-OMat, first guess at the structure, which DFT may not use (18 atoms): 11 s on 4 vCPUs (AMD EPYC).", "r²SCAN+rVV10 single point (18 atoms, 32 k-points, spin-polarised): 2.1 min on 4 vCPUs (Intel Xeon).", "r²SCAN+rVV10 single point, 11 runs (spin-polarised): from 23 s (18 atoms, 48 k-points, light settings) to 2.5 min (36 atoms, 48 k-points, light settings) on 16 vCPUs (Intel Xeon), summing to 12 min.", "r²SCAN+rVV10 relaxation (18 atoms, 48 k-points, spin-polarised, 5 steps): 2.8 min on 16 vCPUs (Intel Xeon).", "r²SCAN+rVV10 single point with band energies, 3 runs (18 atoms, spin-polarised): from 86 s (96 k-points, bands at 9 k-points) to 97 s (96 k-points, bands at 51 k-points) on 16 vCPUs (Intel Xeon), summing to 4.5 min.", "r²SCAN+rVV10+SOC single point with band energies, 2 runs (18 atoms, 32 k-points): 7.1 min (bands at 12 k-points) and 20 min (with a search for the band edges over many further k-points) on 16 vCPUs (Intel Xeon).", "Together these used 13 vCPU-hours."]}}